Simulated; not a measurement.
{"formula": "ScZr4", "space_group": "I4/m", "property": "orbital make-up of the electronic states", "method": {"name": "r²SCAN, with Löwdin's projections of the states", "program": "our DFT code", "known_error": "In our tests on 61 crystals, our DFT code and VASP agreed within 0.05 eV on a centre and 1 point on a share nine times in ten, but another choice of orbitals often changes a share by 10 to 60% of itself, and typically moves a centre by 0.1 eV, or by 0.3 for an early metal's d and 0.7 for a metal's p."}, "notes": ["Our DFT code projects the states on free atoms' orbitals, made orthogonal by Löwdin's method, and our own script averages over energy, so counts and shares are approximate.", "A shell's centre is the mean energy of the middle 80% of its filled states, over all its element's atoms, and its marks are the means around their 10% and 90% points. Its count includes its share of the bonds, so a formally empty shell has one too.", "Energies are from the Fermi level, and states are counted down to −17 eV. A shell may have gaps between its marks, so its centre is a mean and needn't be a level. Weight in a distant band can pull a mark far out, and the centre too.", "Densities of states are of both spins, and are converged to about 5%, except beside narrow peaks and in dips. Those at the Fermi level are averaged over about 0.1 eV, so beside a steep edge they take in its tail.", "The rest of the states lies in shells that aren't named, such as most elements' outer s, or in no orbital, as between the atoms. Most metals' empty p shells aren't projected on, so their neighbours' counts and shares take in part of that weight.", "The d shell of Sc is wide enough to take in part of the neighbours' states, so its weight in the filled states and at the Fermi level can be too high."], "values": {"filled_shells": {"Sc 3d": {"electrons_per_atom": 1.7, "centre_eV": -1.21, "lower_mark_eV": -2.4, "upper_mark_eV": -0.2}, "Zr 4d": {"electrons_per_atom": 3.2, "centre_eV": -1.3, "lower_mark_eV": -2.5, "upper_mark_eV": -0.2}}, "states_at_the_fermi_level_per_eV_per_atom": 1.47, "mean_states_per_eV_per_atom_in_ranges_from_the_fermi_level": {"−1.5 to 0 eV": 1.25, "−0.3 to 0 eV": 1.42, "0 to 0.3 eV": 1.36, "0 to 1.5 eV": 1.33}, "shares_at_the_fermi_level_percent": {"Zr 4d": 72, "Sc 3d": 12, "the rest": 16}, "states_at_the_fermi_level_per_eV_per_atom_of_its_element": {"Sc 3d": 0.9, "Zr 4d": 1.32}}, "structure": {"cell": {"a": 7.202, "c": 4.509}, "sites": [["Sc", "2a", 0, 0, 0], ["Zr", "8h", 0.1999, 0.4001, 0]], "relaxed_in": "r²SCAN", "starting_structure": "a calculated one from the Alexandria database"}, "ground_state": {"method": "r²SCAN", "program": "our DFT code", "energy_above_hull_meV_per_atom": 82, "magnetic_order": "none"}, "notes_on_the_results": {"notes": ["Within 1.5 eV of the Fermi level the density of states, per eV and atom and averaged over about 0.1 eV, is highest (1.51) at +0.60 eV. Within 1.5 eV of the Fermi level it is lowest (1.08) at −0.65 eV.", "The remaining notes are on the crystal's structure and ground state.", "Another structure of this formula, one from Alexandria in space group Imma, lies 31 meV per atom below the crystal."]}, "run_times": {"this_property": ["Our DFT code, r²SCAN single point with density of states (5 atoms, 9×9×9 k-mesh, 17×17×17 k-mesh for the density of states): 10 s on 16 vCPUs (AMD EPYC)."]}}